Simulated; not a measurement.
{"formula": "MgZrBi", "space_group": "P4/nmm", "property": "phonon-limited electrical resistivity", "method": {"name": "Harmonic phonons and their coupling to the electrons by linear response in r²SCAN, without spin–orbit coupling, and then the Boltzmann equation, whose result our own script scales to the converged plasma energy", "program": "dft", "known_error": "In our tests it gave 0.35 to 1.6 times the measured resistivities of 37 compounds, and typically 0.85 times."}, "notes": ["The mesh of phonons stands for a supercell 12 Å wide. The electrons' smearing of 0.4 eV, with which the phonons were calculated, can hide a weak charge-density wave. For the sums over the Fermi surface, the phonons and their coupling were interpolated onto a much denser mesh.", "The resistivity that is given without an axis is the inverse of the conductivity's mean over directions, the mean free path is a mean too, and the plasma energy a root mean square.", "Spin–orbit coupling is left out, which may matter with Bi.", "In our tests on 20 superconductors, λ in r²SCAN was typically 1.5 times the value inferred from experiment."], "caution": "Some of these results are doubtful; see the notes after them.", "values": {"resistivity_300K_microohm_cm": 18, "resistivity_by_axis_300K_microohm_cm": {"a": 12, "c": 340}, "resistivity_rise_300K_percent_per_K": 0.36, "resistivity_77K_microohm_cm": 2.8, "resistivity_of_8nm_wire_along_best_of_three_axes_300K_microohm_cm": 36, "current_weighted_mean_free_path_300K_nm": 20, "drude_lifetime_300K_fs": 33, "electronic_thermal_conductivity_by_wiedemann_franz_300K_W_per_m_K": 41, "plasma_energy_eV": 2.9, "plasma_energy_by_axis_eV": {"a": 3.5, "c": 0.62}, "root_mean_square_fermi_speed_1e6_m_per_s": 0.59, "states_of_both_spins_at_fermi_level_per_eV_per_atom": 0.23, "electron_phonon_coupling_lambda": 0.11, "transport_electron_phonon_coupling": 0.13, "phonon_energy_below_which_half_of_the_transport_coupling_lies_meV": 19, "phonon_energy_below_which_half_of_the_resistivity_at_77K_lies_meV": 17}, "structure": {"origin_choice": 2, "cell": {"a": 4.405, "c": 7.555}, "sites": [["Mg", "2c", 0.25, 0.25, 0.3106], ["Zr", "2a", 0.75, 0.25, 0], ["Bi", "2c", 0.25, 0.25, 0.7045]], "relaxed_in": "r²SCAN", "starting_structure": "a calculated one from the Alexandria database"}, "ground_state": {"method": "r²SCAN", "program": "dft", "energy_above_hull_meV_per_atom": 0, "magnetic_order": "none"}, "notes_on_the_results": {"notes": ["The density of states is averaged over much less than 0.1 eV, and a mean over that range differs from it.", "In μΩ cm, the resistivity is 1207 times the transport coupling, λ_tr, over the square of the plasma energy in eV, times 0.96 for how fully 300 K excites the phonons, and times 0.97 for the rest: the current favours the states that scatter least, and the bands change within kT of the Fermi level. The rise with temperature and the value at 77 K are by Ziman's formula, which at 77 K lay 10 to 80% above the full Boltzmann equation in our tests.", "The wire is a square one along a, the best of three directions at right angles, whose walls scatter every electron diffusely. Wires in other directions may differ: in our two tests on cubic metals, they gave up to 7% more in NiAl, and about twice as much in ReO₃.", "The mean free path isn't scaled to the converged plasma energy, and its convergence with the mesh for the Fermi surface wasn't checked. With an eighth of the points on the mesh for the Fermi surface, the resistivity comes out within 1%, and changes by up to 3% along single directions, and the wire's differs by 1%. The full mesh's density of states is within 3% of the converged one. The phonons' own mesh wasn't refined. At q = (0, 0, 0.5), q = (0.5, 0, 0.5) and q = (0.5, 0.5, 0.5) in the reciprocal axes of the cell that is given, where a distortion would double the primitive cell, the phonons are merely interpolated, so an instability there could be missed."]}, "run_times": {"this_property": ["r²SCAN single point, 2 runs (6 atoms): 5 s (75 k-points) and 12 s (576 k-points) on 4 vCPUs (Intel Xeon).", "r²SCAN relaxation (6 atoms, 294 k-points, 2 steps): 6 s on 4 vCPUs (Intel Xeon).", "r²SCAN DFPT electron–phonon coupling with its ground state, Boltzmann resistivity and Eliashberg equations (6 atoms, 216 k-points, 8-point q-mesh, 8,000-point fine k- and q-mesh): 45 min on 16 vCPUs (Intel Xeon).", "Together these used 12 vCPU-hours."]}}